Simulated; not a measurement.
{"formula": "GaPO2S2", "space_group": "C2", "property": "orbital make-up of the electronic states", "method": {"name": "r²SCAN, with Löwdin's projections of the states", "program": "our DFT code", "known_error": "In our tests on 61 crystals, our DFT code and VASP agreed within 0.05 eV on a centre and 1 point on a share nine times in ten, but another choice of orbitals often changes a share by 10 to 60% of itself, and typically moves a centre by 0.1 eV, or by 0.3 for an early metal's d and 0.7 for a metal's p."}, "notes": ["Our DFT code projects the states on free atoms' orbitals, made orthogonal by Löwdin's method, and our own script averages over energy, so counts and shares are approximate.", "A shell's centre is the mean energy of the middle 80% of its filled states, over all its element's atoms, and its marks are the means around their 10% and 90% points. Its count includes its share of the bonds, so a formally empty shell has one too.", "What a shell has below the lowest energy that is counted, as in the 2s bands of N, O and F, is left out, so its count can be short.", "Energies are from the valence-band top, and states are counted down to −12 eV, or −17 for Ga 4s. A shell may have gaps between its marks, so its centre is a mean and needn't be a level. Weight in a distant band can pull a mark far out, and the centre too.", "The shares of the highest filled and the lowest empty state are means over any states that are degenerate with them. Those within 0.3 eV can differ, since a flatter band nearby can outweigh that state.", "The rest of the states lies in shells that aren't named, such as most elements' outer s, or in no orbital, as between the atoms.", "The remaining notes are on the crystal's structure and ground state.", "The gap in r²SCAN is typically 20 to 30% too narrow, by our tests."], "values": {"filled_shells": {"Ga 4s": {"electrons_per_atom": 0.8, "centre_eV": -7.69, "lower_mark_eV": -13.0, "upper_mark_eV": -2.8}, "Ga 4p": {"electrons_per_atom": 1.0, "centre_eV": -4.69, "lower_mark_eV": -8.4, "upper_mark_eV": -1.7}, "P 3p": {"electrons_per_atom": 1.4, "centre_eV": -5.79, "lower_mark_eV": -7.5, "upper_mark_eV": -2.9}, "O 2p": {"electrons_per_atom": 4.9, "centre_eV": -4.32, "lower_mark_eV": -8.1, "upper_mark_eV": -2.0}, "S 3p": {"electrons_per_atom": 4.5, "centre_eV": -2.23, "lower_mark_eV": -6.0, "upper_mark_eV": -0.5}}, "shares_within_0.3_eV_of_the_valence_band_top_percent": {"S 3p": 94, "O 2p": 3, "Ga 4p": 1, "P 3p": 1, "the rest": 1}, "shares_within_0.3_eV_of_the_conduction_band_bottom_percent": {"S 3p": 24, "Ga 4s": 24, "P 3p": 14, "Ga 4p": 9, "O 2p": 4, "the rest": 25}, "shares_of_the_highest_filled_state_percent": {"S 3p": 95, "O 2p": 3, "P 3p": 1, "the rest": 1}, "shares_of_the_lowest_empty_state_percent": {"Ga 4s": 36, "P 3p": 21, "S 3p": 20, "O 2p": 4, "Ga 4p": 1, "the rest": 18}}, "structure": {"cell": {"a": 7.231, "b": 8.285, "c": 4.821, "beta": 128.29}, "sites": [["Ga", "2a", 0, 0, 0], ["P", "2b", 0, 0.2369, 0.5], ["O", "4c", 0.1255, 0.1356, 0.8394], ["S", "4c", 0.2332, 0.3713, 0.49]], "relaxed_in": "r²SCAN", "starting_structure": "a calculated one from the Open Quantum Materials Database"}, "ground_state": {"method": "r²SCAN", "program": "our DFT code", "energy_above_hull_meV_per_atom": 77, "magnetic_order": "none"}, "run_times": {"this_property": ["Our DFT code, r²SCAN single point with density of states (6 atoms, 252 k-points, 2,160-point k-mesh for the density of states): 20 s on 16 vCPUs (AMD EPYC)."]}}